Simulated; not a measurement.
{"formula": "Mg14NiVO16", "space_group": "P4/mmm", "property": "phonon spectrum", "method": {"name": "harmonic phonons by finite displacements in r²SCAN+U", "program": "The DFT code for the forces and phonopy 4.13 for the interpolation, with our own scripts for the force constants and sums", "known_error": "In our tests of r²SCAN on magnetic insulators, mostly with a U, the highest optical frequency at Γ, without any longitudinal shift, was typically 1% from the measured one and at worst 35% (17 crystals), and the entropy, which lacks the spins' part, up to 22% too low (4)."}, "notes": ["The force constants are from frozen waves at 6 distinct wavevectors, on a superlattice that is at least 8 Å across.", "The LO–TO splitting is from Born charges and ε∞ found by perturbation theory with PBEsol+U, on the crystal as relaxed in PBEsol+U, with a U of 6.2 eV on Ni and 2.4 eV on V, so the longitudinal modes and the highest frequency are less sure than the rest.", "The optical frequencies at Γ are without the shift of the longitudinal modes.", "On a superlattice under 10 Å across the displacements may be off by 5% or more, since it has few of the long waves on which they rest.", "The sums over the modes are given whether or not the crystal survives to each temperature, and leave out anharmonicity, thermal expansion and the spins' part.", "But for a few atoms, the crystal's cell is nearly 16 copies of a smaller one.", "The smaller cell's bands and phonon branches are folded into this one's zone, so a gap may be direct, or a state or mode lie at Γ, only by that folding.", "An instability between the calculated wavevectors could be missed, as could a weak one to a uniform strain.", "The Debye temperature is that of a Debye spectrum with the same mean frequency, and can lie far from the usual one, which rests on the sound waves.", "The dispersion's lines are in the reciprocal axes of the conventional cell, and run from Γ up to the wave that doubles the primitive cell. A point with * is interpolated, which is least sure for the lowest branches, and can make a real mode imaginary. At ζ = 0 the longitudinal modes have their shift for that direction. On a superlattice under 10 Å across, a low mode with * can be off by half or more, as one was in our test of HfVGe. Only the lowest and the highest modes are listed, and … stands for the rest.", "The remaining notes are on the crystal's structure and ground state.", "In our tests on oxides, the gap in r²SCAN with a U missed measured ones by 0.5 eV on average, and was about as often too wide as too narrow.", "r²SCAN+U can choose the wrong magnetic order, or give one to a crystal that really has none."], "caution": "The crystal's structure or ground state is in some doubt; see the notes after the results.", "structure": {"cell": {"a": 8.422, "c": 4.214}, "sites": [["Mg", "2e", 0, 0.5, 0.5], ["Mg", "4k", 0.2489, 0.2489, 0.5], ["Mg", "4l", 0.2489, 0, 0], ["Mg", "4n", 0.2489, 0.5, 0], ["Ni", "1b", 0, 0, 0.5], ["V", "1d", 0.5, 0.5, 0.5], ["O", "1a", 0, 0, 0], ["O", "1c", 0.5, 0.5, 0], ["O", "2f", 0, 0.5, 0], ["O", "4j", 0.2499, 0.2499, 0], ["O", "4m", 0.2503, 0, 0.5], ["O", "4o", 0.245, 0.5, 0.5]], "relaxed_in": "r²SCAN+U (U = 2.4 eV on Ni and 1 eV on V)", "starting_structure": "a calculated one from the Materials Project"}, "values": {"has_imaginary_modes": false, "highest_frequency_cm-1": 697, "optical_frequencies_at_gamma_cm-1": [177, 191, 191, 205, 213, 213, 217, 221, 233, 236, 236, 265, 266, 277, 277, 288, 288, 288, 299, 299, 304, 314, 314, 323, 328, 329, 330, 333, 333, 341, 346, 366, 366, 366, 369, 369, 372, 373, 375, 375, 380, 386, 386, 393, 402, 402, 403, 404, 413, 414, 414, 417, 419, 421, 421, 422, 422, 422, 431, 431, 433, 433, 444, 448, 448, 448, 456, 456, 457, 464, 464, 464, 468, 477, 491, 495, 495, 500, 502, 504, 504, 536, 536, 537, 550, 580, 580, 581, 600, 600, 607, 636, 636], "highest_longitudinal_frequency_at_gamma_cm-1": 690, "frequencies_at_zone_boundary_cm-1": {"X": [113, 113, 117, 117, 165, 176, 208, 218, 219, 223, 223, 228, 242, 252, 254, 256, 266, 269, 273, 285, 289, 299, 301, 304, 309, 310, 313, 316, 317, 319, 342, 343, 346, 351, 357, 360, 361, 362, 381, 389, 390, 393, 393, 394, 396, 400, 402, 402, 404, 404, 405, 406, 408, 412, 413, 416, 418, 419, 423, 424, 425, 426, 433, 435, 435, 436, 439, 447, 450, 452, 456, 458, 465, 471, 478, 481, 484, 485, 488, 512, 516, 521, 524, 529, 532, 533, 536, 548, 555, 570, 604, 609, 629, 639, 680, 686], "M": [138, 138, 150, 155, 160, 163, 169, 169, 216, 216, 247, 254, 258, 258, 258, 266, 279, 279, 285, 285, 287, 292, 293, 294, 296, 298, 298, 302, 303, 306, 308, 308, 361, 361, 372, 372, 375, 378, 382, 383, 391, 392, 392, 396, 396, 398, 404, 405, 405, 405, 405, 406, 411, 413, 416, 418, 419, 419, 421, 423, 426, 431, 431, 432, 437, 438, 439, 439, 442, 442, 450, 450, 452, 452, 482, 496, 496, 497, 497, 506, 511, 520, 520, 530, 530, 548, 548, 548, 556, 560, 569, 579, 667, 667, 678, 697], "Z": [189, 189, 212, 212, 220, 230, 230, 262, 264, 264, 264, 266, 271, 271, 273, 274, 275, 275, 275, 276, 284, 284, 305, 307, 313, 313, 323, 323, 324, 327, 336, 341, 349, 349, 354, 354, 354, 358, 358, 359, 359, 368, 368, 369, 369, 371, 371, 371, 378, 378, 383, 401, 401, 403, 407, 407, 412, 420, 420, 424, 425, 425, 431, 440, 441, 443, 451, 451, 458, 459, 460, 474, 474, 496, 496, 501, 502, 502, 504, 526, 526, 547, 554, 567, 568, 568, 573, 573, 581, 581, 586, 590, 602, 606, 616, 646], "A": [198, 198, 216, 232, 232, 233, 233, 242, 243, 244, 249, 253, 253, 255, 256, 259, 274, 277, 277, 288, 290, 290, 292, 293, 293, 296, 323, 328, 328, 328, 329, 339, 376, 382, 382, 383, 383, 385, 386, 386, 386, 387, 387, 388, 388, 388, 390, 390, 391, 393, 394, 394, 395, 404, 404, 405, 410, 410, 414, 416, 416, 422, 423, 425, 425, 427, 432, 435, 435, 443, 445, 445, 468, 469, 480, 480, 483, 486, 508, 516, 534, 534, 545, 545, 546, 547, 553, 572, 600, 601, 620, 621, 621, 626, 626, 660], "R": [198, 202, 212, 220, 226, 228, 239, 252, 253, 258, 263, 267, 269, 270, 270, 270, 271, 274, 279, 283, 285, 289, 290, 290, 293, 296, 300, 305, 331, 340, 341, 348, 353, 355, 359, 361, 361, 362, 365, 365, 365, 369, 371, 383, 388, 391, 392, 393, 393, 396, 400, 400, 402, 403, 403, 406, 410, 411, 412, 413, 418, 424, 429, 429, 435, 449, 450, 452, 456, 462, 467, 468, 473, 477, 482, 484, 486, 489, 510, 513, 516, 525, 526, 545, 575, 575, 576, 582, 586, 589, 599, 609, 611, 614, 625, 652]}, "dispersion_cm-1": {"(ζ, 0, 0)": {"ζ = 0": [0, 0, 0, 177, 191, 191, 205, 213, 213, 217, 221, 233, 236, 236, 265, 266, 277, 277, "…", 600, 600, 607, 636, 636, 690], "ζ = 1/4*": [59, 59, 89, 161, 162, 195, 200, 216, 223, 225, 230, 231, 241, 244, 257, "…", 604, 621, 638, 659, 690], "ζ = 1/2": [113, 113, 117, 117, 165, 176, 208, 218, 219, 223, 223, 228, 242, 252, 254, "…", 609, 629, 639, 680, 686]}, "(ζ, ζ, 0)": {"ζ = 0": [0, 0, 0, 177, 191, 191, 205, 213, 213, 217, 221, 233, 236, 236, 265, 266, 277, 277, "…", 600, 600, 607, 636, 636, 690], "ζ = 1/4*": [75, 84, 129, 161, 166, 175, 181, 205, 220, 228, 231, 236, 248, 258, 260, "…", 588, 639, 654, 665, 693], "ζ = 1/2": [138, 138, 150, 155, 160, 163, 169, 169, 216, 216, 247, 254, 258, 258, 258, 265, 279, 279, 285, 285, 287, "…", 569, 579, 667, 667, 678, 697]}, "(0, 0, ζ)": {"ζ = 0": [0, 0, 0, 177, 191, 191, 205, 213, 213, 217, 221, 233, 236, 236, 265, 266, 277, 277, 288, 288, 288, 299, 299, "…", 600, 600, 607, 636, 636, 685], "ζ = 1/4*": [114, 114, 170, 206, 208, 208, 227, 227, 227, 243, 243, 246, 255, 260, 269, 270, 273, 273, 278, 278, 283, 286, "…", 601, 601, 603, 631, 632, 671], "ζ = 1/2": [189, 189, 212, 212, 220, 230, 230, 262, 264, 264, 264, 266, 271, 271, 273, 274, 275, 275, 275, 276, 284, 284, "…", 590, 602, 606, 616, 646]}}, "density_of_states": {"bin_width_cm-1": 40, "percent_of_modes": [0, 0, 1, 1, 3, 5, 9, 11, 6, 15, 19, 10, 5, 7, 5, 2, 2, 0]}, "mean_frequency_cm-1": 393, "mean_frequency_by_element_cm-1": {"Mg": 348, "Ni": 230, "V": 295, "O": 448}, "debye_temperature_of_the_mean_frequency_K": 753, "widest_gap_cm-1": 0, "zero_point_energy_meV_per_atom": 73.0, "vibrational_free_energy_meV_per_atom": {"50 K": 73, "100 K": 73, "200 K": 68, "298 K": 57, "600 K": -11, "1000 K": -158}, "vibrational_entropy_J_per_K_mol_atoms": {"50 K": 0.2, "100 K": 1.5, "200 K": 7.5, "298 K": 13.9, "600 K": 28.7, "1000 K": 40.9}, "isochoric_heat_capacity_J_per_K_mol_atoms": {"50 K": 0.5, "100 K": 4.3, "200 K": 13.6, "298 K": 18.5, "600 K": 23.1, "1000 K": 24.2}, "isochoric_specific_heat_at_298_K_J_per_g_K": 0.838, "mean_on_site_force_constant_N_per_m": {"Mg": 189, "Ni": 207, "V": 297, "O": 199}, "rms_displacement_along_one_axis_at_298_K_Å": {"Mg": 0.063, "Ni": 0.058, "V": 0.053, "O": 0.063}, "rms_displacement_along_one_axis_at_0_K_Å": {"Mg": 0.047, "Ni": 0.037, "V": 0.036, "O": 0.051}, "rms_displacement_by_axis_at_298_K_Å": {"Mg": {"c": 0.063, "perpendicular to c": 0.063}, "Ni": {"c": 0.058, "perpendicular to c": 0.058}, "V": {"c": 0.051, "perpendicular to c": 0.053}, "O": {"c": 0.063, "perpendicular to c": 0.063}}}, "ground_state": {"method": "r²SCAN+U", "program": "dft", "energy_above_hull_meV_per_atom": 32, "magnetic_order": "antiferromagnetic"}, "notes_on_the_results": {"notes": ["The zone's boundary is listed only where a wave doubles the cell. The softest mode there has 46% of its kinetic energy on Mg, 32% on O and 22% on Ni, and moves the atoms mostly perpendicular to c. Ni moves furthest.", "The spectrum has no gap wider than 6 cm⁻¹.", "The forces are those of its calculated antiferromagnetic order at 0 K.", "The remaining notes are on the crystal's structure and ground state.", "The lowest calculated mixture of competing phases rests on the fitted energy of Ni, with which that metal's compounds are usually off by 0.1 eV for each of its atoms, and seldom by over 0.3. Alloys and other metal-rich compounds of Ni are left out in r²SCAN+U, and one of them might lower the mixture."]}, "run_times": {"this_property": ["r²SCAN+U single point, 79 runs (spin-polarised): from 29 s (64 atoms, 48 k-points) to 3.3 min (128 atoms, 24 k-points) on 16 vCPUs, summing to 2.2 h.", "PBEsol+U single point, 2 runs (64 atoms, spin-polarised): 10 s (3×3×3 k-mesh) and 32 s (5×5×5 k-mesh) on 16 vCPUs (AMD EPYC).", "PBEsol+U relaxation (64 atoms, 3×3×3 k-mesh, spin-polarised, 5 steps): 23 s on 16 vCPUs (AMD EPYC).", "PBEsol+U single point with band energies, 3 runs (64 atoms, 5×5×5 k-mesh, spin-polarised): from 50 s (bands at 17 k-points) to 72 s (bands at 52 k-points) on 16 vCPUs (AMD EPYC), summing to 2.9 min.", "PBEsol+U DFPT permittivity and Born charges with their ground state (64 atoms, 36 k-points, further k-points of its own for the field's response, spin-polarised): 2.2 min on 16 vCPUs (AMD EPYC).", "phonopy, phonon spectrum and thermal properties from given force constants (32 atoms): 5 s on 4 vCPUs (AMD EPYC).", "phonopy, phonon density of states from given force constants (32 atoms): 2 s on 4 vCPUs (AMD EPYC).", "phonopy, phonon dispersion from given force constants (32 atoms): 2 s on 4 vCPUs (AMD EPYC).", "Together these used 37 vCPU-hours."]}}